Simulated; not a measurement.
{"formula": "ZnFeO(PO4)", "space_group": "Cc", "property": "magnetic ordering temperature, exchange couplings and magnons", "method": {"name": "r²SCAN+U (U = 2.5 eV on Fe) fit to collinear orders' energies, with a classical Monte Carlo", "program": "The DFT code and UppASD 6.0.2", "known_error": "On oxides and fluorides with a U it was mostly too low, and came within a quarter of the measured ordering temperature for 7 of 9 in our first test but only 1 of 11 in a second, where it gave 0.1 to 2 times the measured one, and it was far too high for a ferromagnetic iodide."}, "notes": ["The couplings are from the energies of collinear orders, with the relaxed crystal held. 15 runs were made, in cells of up to 32 atoms. The k-meshes have 27 to 45 points.", "The magnons are from linear spin-wave theory without anisotropy.", "The Curie–Weiss temperature is much rougher than an ordering temperature, and can have the wrong sign where couplings compete.", "A coupling's neighbours are the number of such pairs that an atom of its first site has, on average.", "With the same couplings, quantum spins S would have mean-field and Curie–Weiss temperatures (S + 1)/S times as large as these classical ones.", "With a U the couplings and magnons may still be too strong. Classical spins order too low, which can hide that in the temperature.", "The remaining notes are on the crystal's structure and ground state.", "In our tests on oxides, the gap in r²SCAN with a U missed measured ones by 0.5 eV on average, and was about as often too wide as too narrow.", "r²SCAN+U can choose the wrong magnetic order, or give one to a crystal that really has none."], "caution": "Some of these results are doubtful; see the notes after them.", "structure": {"cell": {"a": 7.364, "b": 8.032, "c": 7.07, "beta": 117.69}, "sites": [["Zn", "4a", 0, 0.188, 0], ["Fe", "4a", 0.002, 0.495, 0.2713], ["P", "4a", 0.0026, 0.1402, 0.5211], ["O", "4a", 0.0026, 0.4178, 0.0199], ["O", "4a", 0.0228, 0.2494, 0.355], ["O", "4a", 0.1828, 0.0135, 0.6231], ["O", "4a", 0.3208, 0.4847, 0.9152], ["O", "4a", 0.4831, 0.2532, 0.1912]], "relaxed_in": "r²SCAN+U (U = 2.5 eV on Fe)", "starting_structure": "a calculated one from the Alexandria database"}, "values": {"neel_temperature_K": 149, "mean_field_temperature_K": 440, "curie_weiss_temperature_K": -462, "model_keeps_the_order": true, "magnon_bandwidth_meV": 45, "fastest_magnon_speed_km_per_s": 23, "slowest_magnon_speed_km_per_s": 3.3, "mean_spins_with_what_they_induce_μB": {"Fe": 5.0}, "chief_couplings": [{"pair": "Fe–Fe", "distance_Å": 3.54, "neighbours": 2, "spins": "opposed", "J_meV": -53.0}, {"pair": "Fe–Fe", "distance_Å": 5.43, "neighbours": 2, "spins": "parallel", "J_meV": -0.28}, {"pair": "Fe–Fe", "distance_Å": 5.45, "neighbours": 2, "spins": "opposed", "J_meV": -1.3}, {"pair": "Fe–Fe", "distance_Å": 5.54, "neighbours": 2, "spins": "parallel", "J_meV": -0.24}, {"pair": "Fe–Fe", "distance_Å": 6.52, "neighbours": 2, "spins": "opposed", "J_meV": -4.0}, {"pair": "Fe–Fe", "distance_Å": 7.07, "neighbours": 2, "spins": "parallel", "J_meV": -0.9}]}, "ground_state": {"method": "r²SCAN+U", "program": "dft", "energy_above_hull_meV_per_atom": 38, "magnetic_order": "antiferromagnetic"}, "notes_on_the_results": {"notes": ["They are fitted to E = −Σ J e·e over pairs of unit vectors, so a positive J favours parallel spins. There are 7 couplings, out to 7.1 Å, which take in those of longer bonds. Of the couplings, 1 is too small to tell from none, and taken as none. The fit misses the energies by 0.25 meV per spin, where those energies span 120 meV per spin.", "All of one atom's couplings add up to: Fe +114 meV. In such a sum each counts as positive where it favours this order. In the model, parallel spins lie 117 meV per spin above this order, with the structure held.", "In the model this order is stable against every small turn, so no spiral, canting or other order lies lower.", "In one direction its order has next to no stiffness, since its layers or chains are hardly coupled or since couplings cancel, and a lone layer or chain of such spins never quite orders. So the Monte Carlo's figure is only an estimate: the temperature at which the order spreads across the finite sample that was simulated, or across one of its layers. Whether and where the real crystal orders would depend on its anisotropy and on quantum fluctuations, which are left out."]}, "run_times": {"this_property": ["r²SCAN+U single point, 13 runs (32 atoms, spin-polarised): from 16 s (36 k-points) to 39 s (3×3×3 k-mesh) on 16 vCPUs (AMD EPYC), summing to 5.2 min.", "r²SCAN+U single point, 2 runs (16 atoms, 45 k-points, spin-polarised): 22 to 28 s each on 4 vCPUs (AMD EPYC).", "UppASD, classical Heisenberg Monte Carlo temperature scan with the model's ground state and spin waves (4 spins and 24 couplings per cell, supercells of some thousands of spins): 45 s on 16 vCPUs (AMD EPYC).", "Together these used 98 vCPU-minutes."]}}